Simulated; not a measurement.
{"formula": "Co2PdPt3", "space_group": "P-3m1", "property": "magnetic ground state among collinear orders", "method": {"name": "r²SCAN", "program": "dft", "known_error": "On metals of V to Ni other than oxides and halides in our tests, it told rightly whether a magnet has a net moment or is an antiferromagnet in 82 of 96, made strong magnets' net moments 14% too large on average, and gave moments to 13 of 22 that have no magnetic order. Its competing phases and elements may have used any of our builds. Put on one zero, their energies agreed within 0.13 meV per atom in nine of ten, but about one magnetic run in fifty ended in another state."}, "notes": ["The moments are spins alone, and a site's is that within a sphere whose radius is about 0.4 of its atom's shortest bond.", "A label such as Co1 counts that element's sites, in the structure's order.", "The values with spin–orbit coupling rest on a further run, with no atom moved and the spins started along c. All the others leave it out.", "r²SCAN puts the magnetic metals Cr, Fe and Co too low in energy beside many of their compounds, so one that has been made can seem unstable, most of all where that element is among its competing phases.", "Plain r²SCAN's moments in the antiferromagnetic metals that we tested were about right where the measured ones are large, but 1 to 2 μB too high where those are about 2 μB or less. Plain r²SCAN also gives moments, small or large, to many metals that have no magnetic order."], "caution": "Some of these results are doubtful; see the notes after them.", "structure": {"cell": {"a": 5.429, "c": 6.616}, "sites": [["Co", "1a", 0, 0, 0], ["Co", "3e", 0.5, 0, 0], ["Pd", "2d", "1/3", "2/3", 0.321], ["Pt", "6i", 0.1667, 0.8333, 0.6863]], "relaxed_in": "r²SCAN", "starting_structure": "a calculated one from the Alexandria database"}, "values": {"magnetic_order": "antiferromagnetic", "kind_of_order_is_decided_in_this_method": true, "net_moment_μB_per_formula_unit": 0.0, "site_moments_μB": {"Co1": [2.18, -2.18], "Co2": [2.22, -2.22], "Pd": [0.21, -0.21], "Pt": [0.26, -0.26]}, "with_spin_orbit": {"sizes_of_spin_moments_μB": {"Co": 2.18, "Pd": 0.17, "Pt": 0.23}}, "without_it_on_the_same_k_points": {"sizes_of_spin_moments_μB": {"Co": 2.2, "Pd": 0.21, "Pt": 0.26}}, "list_of_orders": [{"order": "the ground state's order (spins opposed in none of the Co1–Co2 pairs at 2.72 Å, none of the Co2–Co2 pairs at 2.72 Å and all of the Co1–Co1 pairs at 6.62 Å)", "energy_meV_per_magnetic_atom": -3.9}, {"order": "parallel spins", "energy_meV_per_magnetic_atom": 0}, {"order": "spins opposed in 1/3 of the Co1–Co2 pairs at 2.72 Å, 1/3 of the Co2–Co2 pairs at 2.72 Å and none of the Co1–Co1 pairs at 6.62 Å", "energy_meV_per_magnetic_atom": 89}, {"order": "spins opposed in all of the Co1–Co2 pairs at 2.72 Å, none of the Co2–Co2 pairs at 2.72 Å and none of the Co1–Co1 pairs at 6.62 Å", "energy_meV_per_magnetic_atom": 136}]}, "ground_state": {"method": "r²SCAN", "program": "dft", "energy_above_hull_meV_per_atom": 47}, "notes_on_the_results": {"notes": ["By their coarse meshes of k-points, the list's energies can be several meV off.", "Another structure of this formula, one from Alexandria in space group P4/mmm, lies 47 meV per atom below the crystal.", "Spins are parallel out to 5.43 Å, and opposed in all of the Co1–Co1 pairs at 6.62 Å and in all of the Co2–Co2 pairs at 6.62 Å. The spins form alternating (001) layers, 6.6 Å apart.", "This is the lowest state found from 12 collinear starts. The list's distances and energies, per Co, are from rougher runs with fewer k-points, on the structure relaxed from parallel spins. With the two compared states relaxed and with the full k-points, this state lies 7.4 meV per Co below parallel spins. The list leaves out further states, from +96 up."]}}